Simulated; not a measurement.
{"material": "amorphous Hf₆₃Al₂₃Zr₁₄ oxide", "family": "amorphous high-κ oxides", "design": {"base": "Hf", "second": "Al", "second_percent": 23, "third": "Zr", "third_percent": 14, "fourth": null, "fourth_percent": 0, "nitrogen": 0}, "nominal_atomic_percent": {"Al": 7.97, "Hf": 21.84, "O": 65.34, "Zr": 4.85}, "method": "One cell of this glass, which learned potentials quenched from the melt and DFT then relaxed. One cell's values scatter about the glass's. Springs kept the hot anions from pairing. So fast a quench leaves more disorder than a real glass has, and the composition may really crystallise or unmix. VASP then calculated the cells in r²SCAN+rVV10 at one k-point, without spin. A cell counts as relaxed if no force is over 0.15 eV/Å. A learned potential proposes how the ions follow a strain or a field, and directions in which it slides are pinned. That can leave one cell's modulus a fifth too high. The moduli are Voigt's averages, an upper bound. Neighbours are counted within 1.32 times the cation's usual distance to its three nearest anions, and their means are over the cations. The mean bond length averages each kind of bond's median. The formation energy is from the elements' crystals and molecules, whose runs had their own cutoff and k-meshes, with no correction. The electrons' responses are plain r²SCAN's. The spectrum is of independent electrons on a finer mesh, with the empty bands raised by HSE06's shift. Tauc's line is fitted where α is 30,000 to 200,000 per cm, and no gap is given where it ends well below the cells' lowest transitions. The index is at 633 nm, from ε∞ in a finite field, with that spectrum's dispersion.", "check_against_measurements": {"summary": "Against measurements on dense films and bulk glasses of oxides and oxynitrides, this method's mean error, and its root-mean-square error in a change, were: density 1% low and 5% (45 cases); Young's modulus 18% low and 21% (29 cases); index 1% high and 3% (34 cases); dielectric constant κ 3% low and 37% (76 cases); Tauc gap 13% low and 23% (31 cases, and 1 with no value). Over amorphous materials of all sorts, they were 1% high and 2% for 50 bond lengths, and 1% high and 13% for 53 coordination numbers. No formation energy or thermal conductivity was compared.", "properties": {"density": {"bar": "met", "least_change_taken_as_resolved": "12%"}, "Young's modulus": {"bar": "missed, with an error in a change of 21% (23% among films), against a bar of 11% and 64% for predicting no change", "least_change_taken_as_resolved": "26%"}, "refractive index": {"bar": "missed, with an error in a change of 4.1% among films, against a bar of 3.5% and 19% for predicting no change", "least_change_taken_as_resolved": "7%"}, "dielectric constant κ": {"bar": "missed, with an error in a change of 37% (45% among films), against a bar of 15% and 90% for predicting no change", "least_change_taken_as_resolved": "57%"}, "Tauc gap": {"bar": "missed, with an error in a change of 23%, against a bar of 9% and 39% for predicting no change", "least_change_taken_as_resolved": "26%"}, "mean bond length": {"bar": "missed, with an error in a change of 2.7% among films, against a bar of 2% and 22% for predicting no change", "least_change_taken_as_resolved": "4%"}, "mean coordination number": {"bar": "missed, with an error in a change of 13% (15% among films), against a bar of 10% and 69% for predicting no change", "least_change_taken_as_resolved": "17%"}}}, "atoms_in_the_cell": {"Al": 8, "Hf": 22, "O": 66, "Zr": 5}, "density_g_per_cm3": 7.664, "youngs_modulus_gpa": 150.963, "mean_coordination": 5.971, "mean_bond_length_angstrom": 2.056, "formation_energy_ev_per_atom": -3.597, "static_dielectric_constant": 17.992, "refractive_index": 2.025, "tauc_gap_ev": 5.429, "bulk_modulus_gpa": 124.961, "shear_modulus_gpa": 58.123, "electronic_dielectric_constant": 3.987, "hse06_gap_between_levels_at_gamma_ev": 5.169, "failures": [], "structure_from_the_learned_potential": {"cubic_cell_side_angstrom": 10.728, "positions_angstrom": {"Al": [[2.72, 3.502, 2.675], [10.237, 6.624, 3.746], [2.947, 2.644, 7.176], [7.841, 1.056, 8.641], [2.811, 0.523, 9.17], [2.243, 6.872, 5.573], [7.88, 9.752, 10.532], [0.774, 3.157, 0.918]], "Hf": [[8.774, 0.954, 6.006], [7.351, 7.126, 9.143], [8.888, 1.752, 0.838], [3.025, 10.29, 5.584], [0.236, 1.485, 3.483], [9.142, 8.489, 6.485], [5.444, 0.978, 10.589], [8.606, 4.294, 2.675], [6.076, 9.534, 4.352], [7.952, 4.956, 6.498], [3.122, 0.531, 2.152], [6.564, 4.11, 10.334], [6.819, 7.306, 1.922], [2.545, 8.201, 3.135], [5.664, 2.244, 6.052], [2.667, 8.55, 10.633], [5.05, 9.707, 8.088], [10.079, 6.937, 0.822], [0.119, 3.069, 8.417], [3.798, 5.459, 0.581], [10.411, 9.476, 9.186], [5.826, 2.093, 2.835]], "O": [[9.832, 10.299, 7.193], [7.021, 2.28, 9.59], [7.635, 9.573, 5.672], [3.003, 10.036, 7.627], [9.1, 0.31, 9.807], [0.509, 7.87, 2.695], [5.565, 2.827, 0.873], [3.327, 7.263, 1.459], [1.629, 1.934, 1.882], [8.714, 6.263, 10.361], [1.915, 1.907, 8.447], [9.492, 8.961, 0.555], [0.771, 6.117, 4.99], [3.805, 2.195, 3.088], [10.352, 5.465, 2.248], [0.141, 7.908, 7.72], [5.537, 3.464, 4.402], [1.473, 3.466, 3.937], [4.245, 9.433, 9.953], [6.649, 10.43, 9.291], [10.006, 0.431, 1.943], [6.871, 5.089, 8.475], [9.673, 0.026, 4.371], [4.541, 4.54, 9.615], [9.618, 8.031, 4.643], [1.498, 10.105, 9.721], [6.946, 0.901, 7.071], [3.37, 6.576, 4.279], [7.422, 9.326, 2.805], [0.614, 4.814, 9.382], [1.535, 3.694, 6.855], [0.735, 7.669, 10.202], [5.128, 0.381, 1.863], [7.845, 2.432, 2.809], [9.267, 1.942, 7.818], [8.752, 7.243, 2.396], [2.208, 9.52, 1.599], [6.07, 0.865, 4.496], [3.36, 1.015, 0.134], [9.818, 4.49, 7.159], [7.524, 3.081, 6.043], [10.061, 2.363, 5.13], [2.129, 4.266, 1.054], [5.71, 7.57, 3.574], [5.497, 7.562, 8.284], [5.869, 5.624, 6.041], [1.801, 0.368, 4.022], [1.984, 8.553, 5.185], [4.894, 9.48, 6.05], [3.606, 1.495, 6.006], [8.502, 8.713, 8.84], [3.016, 6.67, 9.685], [6.875, 5.366, 2.868], [7.362, 0.46, 0.843], [3.902, 9.695, 3.689], [4.547, 0.988, 8.65], [2.806, 6.277, 7.109], [8.225, 3.853, 0.696], [6.881, 8.297, 0.151], [9.12, 5.149, 4.597], [10.175, 2.975, 2.136], [8.146, 6.895, 7.136], [4.041, 4.756, 2.526], [10.524, 2.499, 10.355], [4.434, 3.62, 7.129], [5.868, 5.933, 0.546]], "Zr": [[0.271, 4.169, 5.369], [9.42, 9.364, 2.87], [4.731, 5.609, 7.847], [1.274, 6.426, 8.581], [5.196, 5.518, 4.083]]}}, "structure_relaxed_by_dft": {"cubic_cell_side_angstrom": 10.701, "positions_angstrom": {"Al": [[2.713, 3.488, 2.675], [10.196, 6.61, 3.724], [2.928, 2.654, 7.167], [7.834, 1.046, 8.618], [2.819, 0.519, 9.139], [2.231, 6.855, 5.546], [7.877, 9.709, 10.504], [0.755, 3.178, 0.927]], "Hf": [[8.722, 0.985, 5.974], [7.331, 7.1, 9.121], [8.859, 1.744, 0.833], [3.012, 10.262, 5.555], [0.23, 1.487, 3.481], [9.107, 8.479, 6.461], [5.448, 0.958, 10.563], [8.579, 4.27, 2.696], [6.048, 9.516, 4.313], [7.917, 4.937, 6.497], [3.11, 0.533, 2.131], [6.564, 4.102, 10.314], [6.817, 7.287, 1.912], [2.546, 8.177, 3.106], [5.624, 2.229, 6.05], [2.666, 8.516, 10.58], [5.067, 9.7, 8.037], [10.074, 6.893, 0.808], [0.107, 3.072, 8.421], [3.787, 5.434, 0.571], [10.394, 9.46, 9.146], [5.801, 2.103, 2.831]], "O": [[9.791, 10.281, 7.178], [7.036, 2.273, 9.577], [7.584, 9.534, 5.661], [3.012, 10.02, 7.598], [9.091, 0.304, 9.786], [0.514, 7.832, 2.658], [5.559, 2.817, 0.87], [3.333, 7.237, 1.438], [1.63, 1.956, 1.879], [8.641, 6.219, 10.386], [1.899, 1.899, 8.425], [9.472, 8.919, 0.567], [0.76, 6.11, 4.962], [3.79, 2.179, 3.103], [10.323, 5.431, 2.241], [0.143, 7.881, 7.674], [5.527, 3.46, 4.413], [1.482, 3.457, 3.958], [4.237, 9.436, 9.906], [6.651, 10.395, 9.258], [9.99, 0.434, 1.933], [6.86, 5.072, 8.454], [9.613, 0.05, 4.357], [4.539, 4.516, 9.586], [9.613, 8.032, 4.624], [1.512, 10.07, 9.681], [6.902, 0.881, 7.064], [3.354, 6.545, 4.253], [7.409, 9.286, 2.789], [0.569, 4.815, 9.43], [1.534, 3.739, 6.89], [0.73, 7.648, 10.149], [5.125, 0.381, 1.869], [7.828, 2.41, 2.828], [9.239, 1.943, 7.797], [8.752, 7.213, 2.403], [2.213, 9.491, 1.573], [6.051, 0.868, 4.492], [3.361, 1.019, 0.129], [9.791, 4.491, 7.172], [7.516, 3.047, 6.027], [10.034, 2.374, 5.125], [2.114, 4.279, 1.062], [5.672, 7.556, 3.541], [5.493, 7.554, 8.26], [5.866, 5.618, 6.03], [1.783, 0.35, 4.0], [1.981, 8.531, 5.152], [4.872, 9.438, 6.01], [3.57, 1.504, 5.985], [8.498, 8.678, 8.839], [3.006, 6.634, 9.636], [6.864, 5.363, 2.864], [7.346, 0.435, 0.842], [3.892, 9.682, 3.662], [4.553, 1.011, 8.615], [2.802, 6.265, 7.076], [8.203, 3.83, 0.723], [6.855, 8.279, 0.146], [9.087, 5.142, 4.609], [10.144, 2.966, 2.147], [8.136, 6.872, 7.128], [4.06, 4.711, 2.507], [10.492, 2.486, 10.343], [4.415, 3.624, 7.107], [5.859, 5.911, 0.54]], "Zr": [[0.272, 4.172, 5.375], [9.41, 9.335, 2.845], [4.707, 5.607, 7.828], [1.248, 6.383, 8.531], [5.179, 5.506, 4.072]]}}, "run_times": ["melt and quench on the learned potential PET-MAD-S 1.6 (with VASP's single points, to correct its pressure), 6 runs (101 atoms): 6,302 to 6,696 s each on 4 vCPUs (AMD EPYC).", "r²SCAN+rVV10 relaxation in VASP, 6 runs (101 atoms): 355 to 884 s each on 16 vCPUs (AMD EPYC, Intel Xeon).", "r²SCAN response to a field in VASP, 4 runs (101 atoms): 807 to 2,130 s each on 16 vCPUs (AMD EPYC, Intel Xeon).", "r²SCAN+rVV10 force constants in VASP, 4 runs (101 atoms): 501 to 893 s each on 16 vCPUs (AMD EPYC, Intel Xeon).", "r²SCAN+rVV10 elastic constants in VASP, 6 runs (101 atoms): 1,163 to 1,566 s each on 16 vCPUs (AMD EPYC).", "HSE06 levels in VASP, 4 runs (101 atoms): 251 to 369 s each on 16 vCPUs (AMD EPYC).", "r²SCAN optical spectrum in VASP, 4 runs (101 atoms): 706 to 952 s each on 16 vCPUs (AMD EPYC)."]}